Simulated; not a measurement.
{"formula": "SrGeO3", "space_group": "Pm-3m", "property": "lattice thermal conductivity", "of": {"temperature_K": 600}, "method": {"name": "the phonons' Boltzmann equation by relaxation times, with three-phonon and isotope scattering, and wave-like tunnelling between branches, on forces from r²SCAN", "program": "The DFT code and phono3py 4.13, with our own scripts for the force constants", "known_error": "In our tests near 300 K, some in PBEsol, crystals that were too anharmonic for this method or had imaginary modes came out at 0.3 to 4 times the measured value."}, "notes": ["The remaining notes are on the crystal's structure and ground state.", "The measured crystal that matches it was made under high pressure, and may be only metastable at normal pressure.", "A real form can lie above another if it is made at high pressure or temperature. DFT can also misrank two forms, as r²SCAN puts rutile above anatase, and hcp Co above bcc."], "caution": "Some of these results are doubtful; see the notes after them.", "structure": {"cell": {"a": 3.803}, "sites": [["Sr", "1a", 0, 0, 0], ["Ge", "1b", 0.5, 0.5, 0.5], ["O", "3c", 0, 0.5, 0.5]], "relaxed_in": "r²SCAN", "starting_structure": "a measured one from the Crystallography Open Database"}, "values": {"conductivity_W_per_m_K": null}, "ground_state": {"method": "r²SCAN", "program": "dft", "energy_above_hull_meV_per_atom": 84, "magnetic_order": "none"}, "notes_on_the_results": {"notes": ["The conductivity isn't settled, since the fitted force constants give imaginary phonons, among them one of 28i cm⁻¹ at R (in the Brillouin zone of Pm-3m), with 100% of its kinetic energy on O, so the crystal may be unstable at 0 K in this method, though the error from the fit or the k-points can be as large in a soft mode.", "With the imaginary modes simply left out, phono3py gives 4.0 W/(m K) at 600 K, as a mean over directions. That is by relaxation times and tunnelling, and without four-phonon scattering. It may be far off, and counts as no value. In our test in DFT, five real crystals with modes of up to 110i cm⁻¹ came out at 0.3 to 1.9 times their measured conductivities.", "A separate calculation of its harmonic spectrum, by frozen waves, found no imaginary mode at its own wavevectors.", "The remaining notes are on the crystal's structure and ground state.", "The crystal lies 84 meV per atom above another structure of this formula, a measured one (COD 1530475) in space group P-1.", "At its size, the gap in r²SCAN is typically 20 to 40% too narrow, by our tests, and can be under half the real one."]}, "run_times": {"this_property": ["Drawing of randomly displaced supercells: 1 s on 4 vCPUs (Intel Xeon).", "r²SCAN single point, 72 runs: from 8 s (20 atoms, 18 k-points) to 19 s (30 atoms, 25 k-points) on 4 vCPUs (AMD EPYC), summing to 15 min.", "r²SCAN single point, 6 runs (30 atoms): from 8 s (30 k-points) to 13 s (48 k-points) on 16 vCPUs (AMD EPYC), summing to 61 s.", "r²SCAN DFPT permittivity and Born charges with their ground state (5 atoms, 256 k-points, 256-point k-mesh for the density and further k-points of its own for the field's response): 20 s on 4 vCPUs (Intel Xeon 6975P-C).", "phono3py, harmonic phonons, after a fit of force constants to given forces (5 atoms, 2,197 q-points): 4 s on 16 vCPUs (Intel Xeon).", "phono3py, phonon Boltzmann transport by relaxation times with three-phonon scattering, after a fit of force constants to given forces (5 atoms, 2,197 q-points): 30 s on 16 vCPUs (Intel Xeon).", "Together these used 86 vCPU-minutes."]}}